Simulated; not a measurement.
{"formula": "Sc2RhPtIn4", "space_group": "Amm2", "property": "Bader charges", "method": {"name": "r²SCAN, with Bader's analysis of the density", "program": "our DFT code", "known_error": "In our tests on over 100 crystals, our DFT code's and VASP's mean charges of an element differed by 0.01 e in the median, and by about 0.3 e at most, in perchlorates, where our DFT code's match a calculation with all the electrons."}, "notes": ["A Bader charge is not an oxidation state: in a salt it's usually smaller, and in an alloy it also counts how the atoms share the space.", "Our own script averages the atoms' charges, and gives any maximum of the density on a bond between two like atoms of a non-metal or metalloid to those atoms.", "Electrons between the atoms, as in an electride, count as an atom's unless the density has a maximum there.", "The values leave out spin–orbit coupling."], "caution": "The crystal's structure or ground state is in some doubt; see the notes after the results.", "structure": {"cell": {"a": 7.72, "b": 4.242, "c": 9.984}, "sites": [["Sc", "2a", 0, 0, 0], ["Sc", "2b", 0.5, 0, 0.141], ["Rh", "2a", 0, 0, 0.2845], ["Pt", "2b", 0.5, 0, 0.852], ["In", "4c", 0.199, 0, 0.7078], ["In", "4c", 0.2951, 0, 0.4299]], "relaxed_in": "r²SCAN", "starting_structure": "a calculated one from the Open Quantum Materials Database"}, "values": {"mean_charges_e": {"Sc": 1.58, "Rh": -1.44, "Pt": -1.77, "In": 0.01}, "mean_basin_volumes_Å3": {"Sc": 12.8, "Rh": 23.5, "Pt": 26.4, "In": 22.0}}, "ground_state": {"method": "r²SCAN", "program": "our DFT code", "energy_above_hull_meV_per_atom": 62, "magnetic_order": "none"}, "notes_on_the_results": {"notes": ["The remaining notes are on the crystal's structure and ground state.", "Started from a learned potential's guess instead, DFT relaxes the crystal into another form, with space group Amm2 and 20.40 Å³ per atom, which is 7 meV per atom lower, and which the energy above the hull doesn't count."]}, "run_times": {"this_property": ["Our DFT code, r²SCAN single point with Bader charges (8 atoms, 540 k-points): 30 s on 4 vCPUs (AMD EPYC)."]}}